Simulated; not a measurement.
{"material": "amorphous La₀.₆Y₀.₄O₁.₅ on 4H-SiC", "family": "amorphous insulators on GaN and silicon carbide", "design": {"channel": "4H-SiC", "host": "La", "guest": "Y", "share": 0.4, "nitrogen": 0}, "what": "one periodic stack of partly crystallised La₀.₆Y₀.₄O₁.₅ and 4H-SiC(0001), with two interfaces", "formula": "La20Y14C120H24O63Si120", "method": "Quenched from the melt with the learned potential PET-MAD, and partly relaxed in r²SCAN with the channel's inner planes held. The barriers use this stack's line-up, HSE06 edges for the channel, and dielectric-dependent PBE0 edges for the vibrating glass. The channel is two mirrored halves, whose backs are capped with hydrogen and face each other across a gap.", "check_against_measurements": {"summary": "Barriers for holes were compared with 18 photoemission values from three groups, mostly of simple oxides on GaN. A change of insulator within one group's values was 0.63 eV off, against 1.03 eV for predicting no change, but among the metal oxides alone it was hardly better than predicting no change. Barriers for electrons failed the same check (1.6 eV off, no better than no change), and oxynitrides, the interface's own dipole and the other properties are unchecked.", "properties": {"barrier for holes": {"bar": "missed, with an error in a change of 0.63 eV, where 0.5 was allowed and predicting no change gives 1.03", "least_change_taken_as_resolved": "0.65 eV"}}, "failed": {"barrier for electrons": "an error in a change of 1.63 eV, against a bar of 0.50 and 1.60 for predicting no change"}}, "known_limit": "Against 12 measured cases on GaN and SiC, ten of this method's conduction edges were within about 0.8 eV, as often high as low. MgO's was about 3 eV too low, and that of an oxide of Al and Ti 1.5 eV too high. So a change in the barrier for electrons between insulators was no better than predicting none.", "caveats": ["By our own rule, a cell is partly crystallised if its cations' strongest Bragg peak is over half a perfect crystal's. Glassy ones have 0.15 to 0.4 of it, and some lie between.", "The hybrid's gaps of these glasses can miss those of real films by about 2 eV either way. Silica's is 9.9 eV against a measured 8.9 (Afanas'ev and Stesmans, 2000), and MgO's barriers on GaN are 2.3 eV for holes and 0.1 for electrons, against a measured 1.2 and 2.8 (Supardan and colleagues, 2019)."], "caution": "Some of these results are doubtful; see the notes after them.", "quench_ps": 13.8, "partly_crystallised": true, "strongest_bragg_peak_of_the_cations": 0.603, "barriers_ev": {"electrons": 0.544, "holes": 1.617}, "r2scan_gap_at_one_k_point_ev": 1.354, "largest_force_left_ev_angstrom": 0.216, "structure_from_learned_potential": {"lattice_angstrom": [[9.228, 5.328, 0.0], [-9.228, 5.328, 0.0], [0.0, 0.0, 45.658]], "sites_fractional": [["Si", 0.005, 0.5043, 0.6007], ["Si", 0.1679, 0.8358, 0.6006], ["Si", 0.9983, 0.9973, 0.6012], ["Si", 0.1647, 0.3335, 0.6018], ["Si", 0.335, 0.6699, 0.6006], ["Si", 0.3303, 0.1655, 0.5951], ["Si", 0.4959, 0.4961, 0.6005], ["Si", 0.6654, 0.8353, 0.6023], ["Si", 0.4998, 0.007, 0.6008], ["Si", 0.6672, 0.3334, 0.5992], ["Si", 0.8324, 0.6646, 0.6027], ["Si", 0.8312, 0.1749, 0.5995], ["C", 0.1689, 0.6698, 0.5864], ["C", 0.3324, 0.9997, 0.5852], ["C", 0.1624, 0.1664, 0.5865], ["C", 0.3318, 0.4999, 0.5869], ["C", 0.5012, 0.838, 0.5874], ["C", 0.5001, 0.3337, 0.5854], ["C", 0.6657, 0.6666, 0.5881], ["C", 0.8326, 0.0027, 0.5878], ["C", 0.664, 0.1679, 0.585], ["C", 0.8351, 0.5013, 0.5871], ["C", 0.9976, 0.8313, 0.5871], ["C", 0.0021, 0.3371, 0.5862], ["Si", 0.1669, 0.667, 0.5453], ["Si", 0.3332, 0.9996, 0.5444], ["Si", 0.1656, 0.1665, 0.5449], ["Si", 0.3328, 0.5001, 0.5455], ["Si", 0.5005, 0.8343, 0.5457], ["Si", 0.5, 0.3334, 0.5444], ["Si", 0.6667, 0.667, 0.546], ["Si", 0.8329, 0.0001, 0.5459], ["Si", 0.6661, 0.1666, 0.5446], ["Si", 0.834, 0.5007, 0.5455], ["Si", 0.999, 0.8324, 0.5457], ["Si", 0.0007, 0.3343, 0.5452], ["C", 0.1667, 0.5, 0.5314], ["C", 0.3333, 0.8333, 0.5314], ["C", 0.1667, 1.0, 0.5314], ["C", 0.3333, 0.3333, 0.5314], ["C", 0.5, 0.6667, 0.5314], ["C", 0.5, 0.1667, 0.5314], ["C", 0.6667, 0.5, 0.5314], ["C", 0.8333, 0.8333, 0.5314], ["C", 0.6667, 1.0, 0.5314], ["C", 0.8333, 0.3333, 0.5314], ["C", 0.0, 0.6667, 0.5314], ["C", 0.0, 0.1667, 0.5314], ["Si", 0.1667, 0.5, 0.4899], ["Si", 0.3333, 0.8333, 0.4899], ["Si", 0.1667, 1.0, 0.4899], ["Si", 0.3333, 0.3333, 0.4899], ["Si", 0.5, 0.6667, 0.4899], ["Si", 0.5, 0.1667, 0.4899], ["Si", 0.6667, 0.5, 0.4899], ["Si", 0.8333, 0.8333, 0.4899], ["Si", 0.6667, 1.0, 0.4899], ["Si", 0.8333, 0.3333, 0.4899], ["Si", 0.0, 0.6667, 0.4899], ["Si", 0.0, 0.1667, 0.4899], ["C", 0.1667, 0.6667, 0.4761], ["C", 0.3333, 0.0, 0.4761], ["C", 0.1667, 0.1667, 0.4761], ["C", 0.3333, 0.5, 0.4761], ["C", 0.5, 0.8333, 0.4761], ["C", 0.5, 0.3333, 0.4761], ["C", 0.6667, 0.6667, 0.4761], ["C", 0.8333, 0.0, 0.4761], ["C", 0.6667, 0.1667, 0.4761], ["C", 0.8333, 0.5, 0.4761], ["C", 0.0, 0.8333, 0.4761], ["C", 0.0, 0.3333, 0.4761], ["Si", 0.1667, 0.6667, 0.4348], ["Si", 0.3333, 0.0, 0.4348], ["Si", 0.1667, 0.1667, 0.4348], ["Si", 0.3333, 0.5, 0.4348], ["Si", 0.5, 0.8333, 0.4348], ["Si", 0.5, 0.3333, 0.4348], ["Si", 0.6667, 0.6667, 0.4348], ["Si", 0.8333, 0.0, 0.4348], ["Si", 0.6667, 0.1667, 0.4348], ["Si", 0.8333, 0.5, 0.4348], ["Si", 0.0, 0.8333, 0.4348], ["Si", 0.0, 0.3333, 0.4348], ["C", 1.0, 0.5, 0.4211], ["C", 0.1667, 0.8333, 0.4211], ["C", 0.0, 0.0, 0.4211], ["C", 0.1667, 0.3333, 0.4211], ["C", 0.3333, 0.6667, 0.4211], ["C", 0.3333, 0.1667, 0.4211], ["C", 0.5, 0.5, 0.4211], ["C", 0.6667, 0.8333, 0.4211], ["C", 0.5, 1.0, 0.4211], ["C", 0.6667, 0.3333, 0.4211], ["C", 0.8333, 0.6667, 0.4211], ["C", 0.8333, 0.1667, 0.4211], ["Si", 1.0, 0.5, 0.3796], ["Si", 0.1667, 0.8333, 0.3796], ["Si", 0.0, 0.0, 0.3796], ["Si", 0.1667, 0.3333, 0.3796], ["Si", 0.3333, 0.6667, 0.3796], ["Si", 0.3333, 0.1667, 0.3796], ["Si", 0.5, 0.5, 0.3796], ["Si", 0.6667, 0.8333, 0.3796], ["Si", 0.5, 1.0, 0.3796], ["Si", 0.6667, 0.3333, 0.3796], ["Si", 0.8333, 0.6667, 0.3796], ["Si", 0.8333, 0.1667, 0.3796], ["C", 0.1667, 0.6667, 0.3658], ["C", 0.3333, 0.0, 0.3658], ["C", 0.1667, 0.1667, 0.3658], ["C", 0.3333, 0.5, 0.3658], ["C", 0.5, 0.8333, 0.3658], ["C", 0.5, 0.3333, 0.3658], ["C", 0.6667, 0.6667, 0.3658], ["C", 0.8333, 0.0, 0.3658], ["C", 0.6667, 0.1667, 0.3658], ["C", 0.8333, 0.5, 0.3658], ["C", 0.0, 0.8333, 0.3658], ["C", 0.0, 0.3333, 0.3658], ["H", 0.1667, 0.6667, 0.3424], ["H", 0.3333, 0.0, 0.3424], ["H", 0.1667, 0.1667, 0.3424], ["H", 0.3333, 0.5, 0.3424], ["H", 0.5, 0.8333, 0.3424], ["H", 0.5, 0.3333, 0.3424], ["H", 0.6667, 0.6667, 0.3424], ["H", 0.8333, 0.0, 0.3424], ["H", 0.6667, 0.1667, 0.3424], ["H", 0.8333, 0.5, 0.3424], ["H", 0.0, 0.8333, 0.3424], ["H", 0.0, 0.3333, 0.3424], ["Si", 0.9965, 0.4986, 0.9985], ["Si", 0.1713, 0.8296, 0.9995], ["Si", 0.0016, 0.0015, 0.0001], ["Si", 0.1667, 0.3349, 0.9992], ["Si", 0.338, 0.6681, 0.9993], ["Si", 0.3355, 0.1655, 0.9988], ["Si", 0.5031, 0.5018, 0.9987], ["Si", 0.6707, 0.8388, 0.9999], ["Si", 0.5, 0.9998, 0.0041], ["Si", 0.6642, 0.3328, 0.9987], ["Si", 0.8343, 0.6691, 0.9974], ["Si", 0.8295, 0.1669, 0.9996], ["C", 0.167, 0.6625, 0.0134], ["C", 0.3323, 0.9993, 0.0144], ["C", 0.1693, 0.1685, 0.0132], ["C", 0.3351, 0.5001, 0.0133], ["C", 0.5018, 0.8337, 0.0145], ["C", 0.4999, 0.3335, 0.0133], ["C", 0.669, 0.6692, 0.0129], ["C", 0.8358, 0.0037, 0.0141], ["C", 0.6664, 0.1692, 0.0145], ["C", 0.8314, 0.5007, 0.0126], ["C", 0.0024, 0.8328, 0.0127], ["C", 0.9987, 0.3332, 0.0129], ["Si", 0.1663, 0.6654, 0.0547], ["Si", 0.3331, 0.0, 0.0555], ["Si", 0.1674, 0.1673, 0.0547], ["Si", 0.3336, 0.4998, 0.0547], ["Si", 0.5002, 0.8332, 0.0556], ["Si", 0.5, 0.3336, 0.0546], ["Si", 0.6673, 0.6669, 0.0545], ["Si", 0.834, 0.0008, 0.0551], ["Si", 0.6666, 0.1672, 0.0556], ["Si", 0.8329, 0.5005, 0.0543], ["Si", 1.0, 0.8327, 0.0545], ["Si", 0.9999, 0.3334, 0.0546], ["C", 0.1667, 0.5, 0.0688], ["C", 0.3333, 0.8333, 0.0688], ["C", 0.1667, 1.0, 0.0688], ["C", 0.3333, 0.3333, 0.0688], ["C", 0.5, 0.6667, 0.0688], ["C", 0.5, 0.1667, 0.0688], ["C", 0.6667, 0.5, 0.0688], ["C", 0.8333, 0.8333, 0.0688], ["C", 0.6667, 1.0, 0.0688], ["C", 0.8333, 0.3333, 0.0688], ["C", 0.0, 0.6667, 0.0688], ["C", 0.0, 0.1667, 0.0688], ["Si", 0.1667, 0.5, 0.1103], ["Si", 0.3333, 0.8333, 0.1103], ["Si", 0.1667, 1.0, 0.1103], ["Si", 0.3333, 0.3333, 0.1103], ["Si", 0.5, 0.6667, 0.1103], ["Si", 0.5, 0.1667, 0.1103], ["Si", 0.6667, 0.5, 0.1103], ["Si", 0.8333, 0.8333, 0.1103], ["Si", 0.6667, 1.0, 0.1103], ["Si", 0.8333, 0.3333, 0.1103], ["Si", 0.0, 0.6667, 0.1103], ["Si", 0.0, 0.1667, 0.1103], ["C", 0.1667, 0.6667, 0.1241], ["C", 0.3333, 0.0, 0.1241], ["C", 0.1667, 0.1667, 0.1241], ["C", 0.3333, 0.5, 0.1241], ["C", 0.5, 0.8333, 0.1241], ["C", 0.5, 0.3333, 0.1241], ["C", 0.6667, 0.6667, 0.1241], ["C", 0.8333, 0.0, 0.1241], ["C", 0.6667, 0.1667, 0.1241], ["C", 0.8333, 0.5, 0.1241], ["C", 0.0, 0.8333, 0.1241], ["C", 0.0, 0.3333, 0.1241], ["Si", 0.1667, 0.6667, 0.1655], ["Si", 0.3333, 0.0, 0.1655], ["Si", 0.1667, 0.1667, 0.1655], ["Si", 0.3333, 0.5, 0.1655], ["Si", 0.5, 0.8333, 0.1655], ["Si", 0.5, 0.3333, 0.1655], ["Si", 0.6667, 0.6667, 0.1655], ["Si", 0.8333, 0.0, 0.1655], ["Si", 0.6667, 0.1667, 0.1655], ["Si", 0.8333, 0.5, 0.1655], ["Si", 0.0, 0.8333, 0.1655], ["Si", 0.0, 0.3333, 0.1655], ["C", 1.0, 0.5, 0.1791], ["C", 0.1667, 0.8333, 0.1791], ["C", 0.0, 0.0, 0.1791], ["C", 0.1667, 0.3333, 0.1791], ["C", 0.3333, 0.6667, 0.1791], ["C", 0.3333, 0.1667, 0.1791], ["C", 0.5, 0.5, 0.1791], ["C", 0.6667, 0.8333, 0.1791], ["C", 0.5, 1.0, 0.1791], ["C", 0.6667, 0.3333, 0.1791], ["C", 0.8333, 0.6667, 0.1791], ["C", 0.8333, 0.1667, 0.1791], ["Si", 1.0, 0.5, 0.2206], ["Si", 0.1667, 0.8333, 0.2206], ["Si", 0.0, 0.0, 0.2206], ["Si", 0.1667, 0.3333, 0.2206], ["Si", 0.3333, 0.6667, 0.2206], ["Si", 0.3333, 0.1667, 0.2206], ["Si", 0.5, 0.5, 0.2206], ["Si", 0.6667, 0.8333, 0.2206], ["Si", 0.5, 1.0, 0.2206], ["Si", 0.6667, 0.3333, 0.2206], ["Si", 0.8333, 0.6667, 0.2206], ["Si", 0.8333, 0.1667, 0.2206], ["C", 0.1667, 0.6667, 0.2344], ["C", 0.3333, 0.0, 0.2344], ["C", 0.1667, 0.1667, 0.2344], ["C", 0.3333, 0.5, 0.2344], ["C", 0.5, 0.8333, 0.2344], ["C", 0.5, 0.3333, 0.2344], ["C", 0.6667, 0.6667, 0.2344], ["C", 0.8333, 0.0, 0.2344], ["C", 0.6667, 0.1667, 0.2344], ["C", 0.8333, 0.5, 0.2344], ["C", 0.0, 0.8333, 0.2344], ["C", 0.0, 0.3333, 0.2344], ["H", 0.1667, 0.6667, 0.2578], ["H", 0.3333, 0.0, 0.2578], ["H", 0.1667, 0.1667, 0.2578], ["H", 0.3333, 0.5, 0.2578], ["H", 0.5, 0.8333, 0.2578], ["H", 0.5, 0.3333, 0.2578], ["H", 0.6667, 0.6667, 0.2578], ["H", 0.8333, 0.0, 0.2578], ["H", 0.6667, 0.1667, 0.2578], ["H", 0.8333, 0.5, 0.2578], ["H", 0.0, 0.8333, 0.2578], ["H", 0.0, 0.3333, 0.2578], ["La", 0.2284, 0.1248, 0.734], ["O", 0.8066, 0.1638, 0.9643], ["O", 0.093, 0.8964, 0.86], ["O", 0.3377, 0.6719, 0.6362], ["O", 0.6311, 0.2002, 0.8329], ["O", 0.3692, 0.5293, 0.8092], ["O", 0.4163, 0.5966, 0.6906], ["Y", 0.3656, 0.3147, 0.8012], ["O", 0.0014, 0.0034, 0.9647], ["O", 0.959, 0.3646, 0.8114], ["La", 0.5651, 0.0834, 0.9347], ["Y", 0.8522, 0.7229, 0.8677], ["La", 0.9389, 0.3747, 0.8664], ["O", 0.3551, 0.7833, 0.7626], ["O", 0.1981, 0.5777, 0.8575], ["O", 0.958, 0.3297, 0.6889], ["O", 0.1913, 0.8279, 0.9645], ["Y", 0.9189, 0.3365, 0.7368], ["O", 0.331, 0.0987, 0.7812], ["La", 0.1262, 0.7168, 0.7367], ["O", 0.2159, 0.7077, 0.6916], ["Y", 0.8359, 0.4324, 0.6672], ["O", 0.6838, 0.9873, 0.9106], ["O", 0.8615, 0.8133, 0.8223], ["O", 0.0262, 0.0371, 0.7003], ["La", 0.4355, 0.2267, 0.6592], ["La", 0.1121, 0.1266, 0.8644], ["O", 0.1348, 0.4982, 0.7495], ["La", 0.4502, 0.8624, 0.6738], ["O", 0.5066, 0.5001, 0.963], ["La", 0.6316, 0.7084, 0.8062], ["Y", 0.7053, 0.5132, 0.73], ["O", 0.6802, 0.5429, 0.8978], ["O", 0.1602, 0.3282, 0.6373], ["O", 0.3406, 0.159, 0.9633], ["O", 0.6751, 0.855, 0.965], ["O", 0.5993, 0.456, 0.8134], ["Y", 0.9042, 0.1378, 0.8047], ["O", 0.8311, 0.6571, 0.6389], ["La", 0.4845, 0.0079, 0.7907], ["O", 0.1166, 0.1464, 0.8111], ["O", 0.6687, 0.9542, 0.8071], ["La", 0.6319, 0.9848, 0.8621], ["O", 0.2936, 0.8476, 0.8219], ["La", 0.3898, 0.5836, 0.7412], ["Y", 0.3265, 0.3264, 0.936], ["O", 0.8951, 0.136, 0.756], ["O", 0.0514, 0.8959, 0.751], ["O", 0.4097, 0.9428, 0.8929], ["Y", 0.1889, 0.5047, 0.6677], ["O", 0.4929, 0.0264, 0.6361], ["O", 0.3657, 0.3633, 0.7526], ["O", 0.6102, 0.4146, 0.6884], ["O", 0.5866, 0.7307, 0.8592], ["Y", 0.3793, 0.5319, 0.8622], ["O", 0.1749, 0.1316, 0.9116], ["O", 0.4869, 0.4709, 0.6357], ["O", 0.6595, 0.3221, 0.963], ["O", 0.0012, 0.6419, 0.7868], ["O", 0.3154, 0.0507, 0.6945], ["O", 0.0286, 0.6529, 0.9037], ["O", 0.6592, 0.33, 0.6347], ["La", 0.8843, 0.0904, 0.668], ["O", 0.6622, 0.8334, 0.6383], ["O", 0.9864, 0.4953, 0.9627], ["O", 0.7079, 0.2854, 0.8998], ["O", 0.8008, 0.7238, 0.6992], ["La", 0.9234, 0.1107, 0.9288], ["O", 0.1654, 0.3384, 0.9631], ["Y", 0.6018, 0.3527, 0.8623], ["La", 0.6247, 0.712, 0.926], ["O", 0.0165, 0.5138, 0.6366], ["O", 0.9071, 0.5353, 0.7126], ["La", 0.1866, 0.5919, 0.8028], ["La", 0.8213, 0.9027, 0.7335], ["Y", 0.796, 0.4398, 0.8025], ["O", 0.8755, 0.868, 0.9042], ["O", 0.0023, 0.9941, 0.6368], ["La", 0.0919, 0.8958, 0.8028], ["O", 0.3666, 0.316, 0.8552], ["O", 0.1807, 0.8528, 0.6355], ["O", 0.3547, 0.6756, 0.9641], ["O", 0.7332, 0.3515, 0.7574], ["La", 0.1797, 0.5588, 0.9302], ["Y", 0.6246, 0.6411, 0.667], ["La", 0.041, 0.8508, 0.6725], ["O", 0.835, 0.6709, 0.9612], ["La", 0.0819, 0.8928, 0.9308], ["O", 0.6451, 0.6683, 0.7542], ["Y", 0.8051, 0.4882, 0.931], ["Y", 0.2224, 0.7959, 0.8687], ["O", 0.3786, 0.528, 0.9097], ["O", 0.8896, 0.1316, 0.8549], ["O", 0.678, 0.9382, 0.6981], ["O", 0.8343, 0.5152, 0.8497], ["O", 0.8226, 0.199, 0.634], ["O", 0.0582, 0.334, 0.9033]]}, "structure_after_r2scan": {"lattice_angstrom": [[9.228, 5.328, 0.0], [-9.228, 5.328, 0.0], [0.0, 0.0, 45.658]], "sites_fractional": [["Si", 0.005, 0.5044, 0.6012], ["Si", 0.1667, 0.8335, 0.6019], ["Si", 0.9981, 0.9966, 0.6013], ["Si", 0.1665, 0.3348, 0.6015], ["Si", 0.3371, 0.6708, 0.602], ["Si", 0.3308, 0.1655, 0.5903], ["Si", 0.4983, 0.501, 0.6005], ["Si", 0.6689, 0.8404, 0.6007], ["Si", 0.5017, 0.0098, 0.6005], ["Si", 0.6674, 0.3344, 0.5991], ["Si", 0.8315, 0.6663, 0.602], ["Si", 0.8325, 0.1766, 0.5997], ["C", 0.1703, 0.6701, 0.5873], ["C", 0.331, 0.9989, 0.5856], ["C", 0.1637, 0.1665, 0.5867], ["C", 0.333, 0.5018, 0.5871], ["C", 0.5007, 0.8392, 0.5875], ["C", 0.4993, 0.3346, 0.5857], ["C", 0.6663, 0.6692, 0.5873], ["C", 0.8361, 0.0064, 0.5872], ["C", 0.6656, 0.1697, 0.585], ["C", 0.8351, 0.502, 0.5871], ["C", 0.9995, 0.8323, 0.5872], ["C", 0.0031, 0.3377, 0.5864], ["Si", 0.1668, 0.6668, 0.5458], ["Si", 0.3328, 0.9985, 0.544], ["Si", 0.165, 0.1665, 0.5443], ["Si", 0.3329, 0.5011, 0.5457], ["Si", 0.5003, 0.8344, 0.5458], ["Si", 0.5005, 0.3341, 0.5438], ["Si", 0.6666, 0.6675, 0.5458], ["Si", 0.8335, 0.0007, 0.5457], ["Si", 0.6668, 0.1667, 0.5446], ["Si", 0.8345, 0.5006, 0.5456], ["Si", 0.999, 0.832, 0.5458], ["Si", 0.0009, 0.3348, 0.5454], ["C", 0.1667, 0.5, 0.5314], ["C", 0.3333, 0.8333, 0.5314], ["C", 0.1667, 1.0, 0.5314], ["C", 0.3333, 0.3333, 0.5314], ["C", 0.5, 0.6667, 0.5314], ["C", 0.5, 0.1667, 0.5314], ["C", 0.6667, 0.5, 0.5314], ["C", 0.8333, 0.8333, 0.5314], ["C", 0.6667, 1.0, 0.5314], ["C", 0.8333, 0.3333, 0.5314], ["C", 0.0, 0.6667, 0.5314], ["C", 0.0, 0.1667, 0.5314], ["Si", 0.1667, 0.5, 0.4899], ["Si", 0.3333, 0.8333, 0.4899], ["Si", 0.1667, 1.0, 0.4899], ["Si", 0.3333, 0.3333, 0.4899], ["Si", 0.5, 0.6667, 0.4899], ["Si", 0.5, 0.1667, 0.4899], ["Si", 0.6667, 0.5, 0.4899], ["Si", 0.8333, 0.8333, 0.4899], ["Si", 0.6667, 1.0, 0.4899], ["Si", 0.8333, 0.3333, 0.4899], ["Si", 0.0, 0.6667, 0.4899], ["Si", 0.0, 0.1667, 0.4899], ["C", 0.1667, 0.6667, 0.4761], ["C", 0.3333, 0.0, 0.4761], ["C", 0.1667, 0.1667, 0.4761], ["C", 0.3333, 0.5, 0.4761], ["C", 0.5, 0.8333, 0.4761], ["C", 0.5, 0.3333, 0.4761], ["C", 0.6667, 0.6667, 0.4761], ["C", 0.8333, 0.0, 0.4761], ["C", 0.6667, 0.1667, 0.4761], ["C", 0.8333, 0.5, 0.4761], ["C", 0.0, 0.8333, 0.4761], ["C", 0.0, 0.3333, 0.4761], ["Si", 0.1667, 0.6667, 0.4348], ["Si", 0.3333, 0.0, 0.4348], ["Si", 0.1667, 0.1667, 0.4348], ["Si", 0.3333, 0.5, 0.4348], ["Si", 0.5, 0.8333, 0.4348], ["Si", 0.5, 0.3333, 0.4348], ["Si", 0.6667, 0.6667, 0.4348], ["Si", 0.8333, 0.0, 0.4348], ["Si", 0.6667, 0.1667, 0.4348], ["Si", 0.8333, 0.5, 0.4348], ["Si", 0.0, 0.8333, 0.4348], ["Si", 0.0, 0.3333, 0.4348], ["C", 1.0, 0.5, 0.4211], ["C", 0.1667, 0.8333, 0.4211], ["C", 0.0, 0.0, 0.4211], ["C", 0.1667, 0.3333, 0.4211], ["C", 0.3333, 0.6667, 0.4211], ["C", 0.3333, 0.1667, 0.4211], ["C", 0.5, 0.5, 0.4211], ["C", 0.6667, 0.8333, 0.4211], ["C", 0.5, 1.0, 0.4211], ["C", 0.6667, 0.3333, 0.4211], ["C", 0.8333, 0.6667, 0.4211], ["C", 0.8333, 0.1667, 0.4211], ["Si", 1.0, 0.5, 0.3796], ["Si", 0.1667, 0.8333, 0.3796], ["Si", 0.0, 0.0, 0.3796], ["Si", 0.1667, 0.3333, 0.3796], ["Si", 0.3333, 0.6667, 0.3796], ["Si", 0.3333, 0.1667, 0.3796], ["Si", 0.5, 0.5, 0.3796], ["Si", 0.6667, 0.8333, 0.3796], ["Si", 0.5, 1.0, 0.3796], ["Si", 0.6667, 0.3333, 0.3796], ["Si", 0.8333, 0.6667, 0.3796], ["Si", 0.8333, 0.1667, 0.3796], ["C", 0.1667, 0.6667, 0.3658], ["C", 0.3333, 0.0, 0.3658], ["C", 0.1667, 0.1667, 0.3658], ["C", 0.3333, 0.5, 0.3658], ["C", 0.5, 0.8333, 0.3658], ["C", 0.5, 0.3333, 0.3658], ["C", 0.6667, 0.6667, 0.3658], ["C", 0.8333, 0.0, 0.3658], ["C", 0.6667, 0.1667, 0.3658], ["C", 0.8333, 0.5, 0.3658], ["C", 0.0, 0.8333, 0.3658], ["C", 0.0, 0.3333, 0.3658], ["H", 0.1667, 0.6667, 0.3424], ["H", 0.3333, 0.0, 0.3424], ["H", 0.1667, 0.1667, 0.3424], ["H", 0.3333, 0.5, 0.3424], ["H", 0.5, 0.8333, 0.3424], ["H", 0.5, 0.3333, 0.3424], ["H", 0.6667, 0.6667, 0.3424], ["H", 0.8333, 0.0, 0.3424], ["H", 0.6667, 0.1667, 0.3424], ["H", 0.8333, 0.5, 0.3424], ["H", 0.0, 0.8333, 0.3424], ["H", 0.0, 0.3333, 0.3424], ["Si", 0.9943, 0.4956, 0.9989], ["Si", 0.1691, 0.8271, 0.9995], ["Si", 0.0005, 0.9984, 0.0002], ["Si", 0.1646, 0.3318, 0.9995], ["Si", 0.3342, 0.6639, 0.9989], ["Si", 0.335, 0.1645, 0.9993], ["Si", 0.4994, 0.4976, 0.999], ["Si", 0.6715, 0.8358, 0.9999], ["Si", 0.4986, 0.9967, 0.0098], ["Si", 0.6614, 0.33, 0.9994], ["Si", 0.8318, 0.6646, 0.9976], ["Si", 0.8283, 0.1633, 0.9999], ["C", 0.1655, 0.6608, 0.0133], ["C", 0.3314, 0.9971, 0.0145], ["C", 0.168, 0.1658, 0.0132], ["C", 0.3329, 0.498, 0.0133], ["C", 0.5005, 0.8305, 0.0141], ["C", 0.4984, 0.3314, 0.0138], ["C", 0.6666, 0.6657, 0.0128], ["C", 0.835, 0.0009, 0.0143], ["C", 0.6646, 0.166, 0.0148], ["C", 0.8296, 0.4974, 0.0129], ["C", 0.0008, 0.8299, 0.0127], ["C", 0.9968, 0.3305, 0.0131], ["Si", 0.1656, 0.6645, 0.0546], ["Si", 0.3321, 0.9998, 0.0562], ["Si", 0.1672, 0.1673, 0.0546], ["Si", 0.3328, 0.4992, 0.0545], ["Si", 0.4999, 0.8318, 0.0561], ["Si", 0.4996, 0.3337, 0.0548], ["Si", 0.6673, 0.6663, 0.0544], ["Si", 0.8344, 0.0003, 0.0551], ["Si", 0.667, 0.1675, 0.0563], ["Si", 0.8324, 0.5002, 0.0544], ["Si", 0.9994, 0.8317, 0.0543], ["Si", 0.9999, 0.3328, 0.0546], ["C", 0.1667, 0.5, 0.0688], ["C", 0.3333, 0.8333, 0.0688], ["C", 0.1667, 1.0, 0.0688], ["C", 0.3333, 0.3333, 0.0688], ["C", 0.5, 0.6667, 0.0688], ["C", 0.5, 0.1667, 0.0688], ["C", 0.6667, 0.5, 0.0688], ["C", 0.8333, 0.8333, 0.0688], ["C", 0.6667, 1.0, 0.0688], ["C", 0.8333, 0.3333, 0.0688], ["C", 0.0, 0.6667, 0.0688], ["C", 0.0, 0.1667, 0.0688], ["Si", 0.1667, 0.5, 0.1103], ["Si", 0.3333, 0.8333, 0.1103], ["Si", 0.1667, 1.0, 0.1103], ["Si", 0.3333, 0.3333, 0.1103], ["Si", 0.5, 0.6667, 0.1103], ["Si", 0.5, 0.1667, 0.1103], ["Si", 0.6667, 0.5, 0.1103], ["Si", 0.8333, 0.8333, 0.1103], ["Si", 0.6667, 1.0, 0.1103], ["Si", 0.8333, 0.3333, 0.1103], ["Si", 0.0, 0.6667, 0.1103], ["Si", 0.0, 0.1667, 0.1103], ["C", 0.1667, 0.6667, 0.1241], ["C", 0.3333, 0.0, 0.1241], ["C", 0.1667, 0.1667, 0.1241], ["C", 0.3333, 0.5, 0.1241], ["C", 0.5, 0.8333, 0.1241], ["C", 0.5, 0.3333, 0.1241], ["C", 0.6667, 0.6667, 0.1241], ["C", 0.8333, 0.0, 0.1241], ["C", 0.6667, 0.1667, 0.1241], ["C", 0.8333, 0.5, 0.1241], ["C", 0.0, 0.8333, 0.1241], ["C", 0.0, 0.3333, 0.1241], ["Si", 0.1667, 0.6667, 0.1655], ["Si", 0.3333, 0.0, 0.1655], ["Si", 0.1667, 0.1667, 0.1655], ["Si", 0.3333, 0.5, 0.1655], ["Si", 0.5, 0.8333, 0.1655], ["Si", 0.5, 0.3333, 0.1655], ["Si", 0.6667, 0.6667, 0.1655], ["Si", 0.8333, 0.0, 0.1655], ["Si", 0.6667, 0.1667, 0.1655], ["Si", 0.8333, 0.5, 0.1655], ["Si", 0.0, 0.8333, 0.1655], ["Si", 0.0, 0.3333, 0.1655], ["C", 1.0, 0.5, 0.1791], ["C", 0.1667, 0.8333, 0.1791], ["C", 0.0, 0.0, 0.1791], ["C", 0.1667, 0.3333, 0.1791], ["C", 0.3333, 0.6667, 0.1791], ["C", 0.3333, 0.1667, 0.1791], ["C", 0.5, 0.5, 0.1791], ["C", 0.6667, 0.8333, 0.1791], ["C", 0.5, 1.0, 0.1791], ["C", 0.6667, 0.3333, 0.1791], ["C", 0.8333, 0.6667, 0.1791], ["C", 0.8333, 0.1667, 0.1791], ["Si", 1.0, 0.5, 0.2206], ["Si", 0.1667, 0.8333, 0.2206], ["Si", 0.0, 0.0, 0.2206], ["Si", 0.1667, 0.3333, 0.2206], ["Si", 0.3333, 0.6667, 0.2206], ["Si", 0.3333, 0.1667, 0.2206], ["Si", 0.5, 0.5, 0.2206], ["Si", 0.6667, 0.8333, 0.2206], ["Si", 0.5, 1.0, 0.2206], ["Si", 0.6667, 0.3333, 0.2206], ["Si", 0.8333, 0.6667, 0.2206], ["Si", 0.8333, 0.1667, 0.2206], ["C", 0.1667, 0.6667, 0.2344], ["C", 0.3333, 0.0, 0.2344], ["C", 0.1667, 0.1667, 0.2344], ["C", 0.3333, 0.5, 0.2344], ["C", 0.5, 0.8333, 0.2344], ["C", 0.5, 0.3333, 0.2344], ["C", 0.6667, 0.6667, 0.2344], ["C", 0.8333, 0.0, 0.2344], ["C", 0.6667, 0.1667, 0.2344], ["C", 0.8333, 0.5, 0.2344], ["C", 0.0, 0.8333, 0.2344], ["C", 0.0, 0.3333, 0.2344], ["H", 0.1667, 0.6667, 0.2578], ["H", 0.3333, 0.0, 0.2578], ["H", 0.1667, 0.1667, 0.2578], ["H", 0.3333, 0.5, 0.2578], ["H", 0.5, 0.8333, 0.2578], ["H", 0.5, 0.3333, 0.2578], ["H", 0.6667, 0.6667, 0.2578], ["H", 0.8333, 0.0, 0.2578], ["H", 0.6667, 0.1667, 0.2578], ["H", 0.8333, 0.5, 0.2578], ["H", 0.0, 0.8333, 0.2578], ["H", 0.0, 0.3333, 0.2578], ["La", 0.2071, 0.0984, 0.7329], ["O", 0.7988, 0.1568, 0.965], ["O", 0.0597, 0.869, 0.8591], ["O", 0.3476, 0.6707, 0.6381], ["O", 0.5667, 0.1284, 0.8376], ["O", 0.3518, 0.5029, 0.811], ["O", 0.3851, 0.5161, 0.6913], ["Y", 0.3364, 0.2849, 0.8013], ["O", 0.9988, 0.9967, 0.9647], ["O", 0.9305, 0.3528, 0.8121], ["La", 0.5396, 0.0683, 0.9341], ["Y", 0.8193, 0.6888, 0.8684], ["La", 0.9221, 0.3571, 0.8674], ["O", 0.3451, 0.7574, 0.7653], ["O", 0.1843, 0.5584, 0.8591], ["O", 0.9457, 0.3062, 0.6904], ["O", 0.1929, 0.8311, 0.9646], ["Y", 0.9054, 0.3174, 0.738], ["O", 0.3082, 0.072, 0.7801], ["La", 0.1149, 0.6986, 0.738], ["O", 0.2304, 0.686, 0.6957], ["Y", 0.8269, 0.3997, 0.6663], ["O", 0.6558, 0.9631, 0.9119], ["O", 0.8258, 0.7148, 0.8182], ["O", 0.9969, 0.0078, 0.7], ["La", 0.435, 0.2505, 0.6607], ["La", 0.0876, 0.1029, 0.8662], ["O", 0.1153, 0.478, 0.7509], ["La", 0.4128, 0.8851, 0.6744], ["O", 0.4978, 0.4893, 0.9633], ["La", 0.6055, 0.6794, 0.8056], ["Y", 0.7063, 0.5082, 0.7256], ["O", 0.6567, 0.5193, 0.8999], ["O", 0.1648, 0.3242, 0.6369], ["O", 0.3427, 0.1552, 0.9639], ["O", 0.6776, 0.8505, 0.965], ["O", 0.5681, 0.4106, 0.8135], ["Y", 0.8823, 0.1271, 0.8052], ["O", 0.8277, 0.6621, 0.6377], ["La", 0.4635, 0.9826, 0.7937], ["O", 0.0857, 0.1181, 0.8122], ["O", 0.6576, 0.9288, 0.808], ["La", 0.611, 0.9544, 0.8631], ["O", 0.2713, 0.8241, 0.8234], ["La", 0.3666, 0.557, 0.7399], ["Y", 0.3155, 0.3097, 0.9361], ["O", 0.8601, 0.1121, 0.7567], ["O", 0.0237, 0.8732, 0.7505], ["O", 0.3732, 0.9096, 0.8965], ["Y", 0.185, 0.4916, 0.668], ["O", 0.4908, 0.0357, 0.6353], ["O", 0.3097, 0.326, 0.7543], ["O", 0.6124, 0.3431, 0.6925], ["O", 0.5799, 0.7005, 0.8591], ["Y", 0.3645, 0.5073, 0.8632], ["O", 0.1628, 0.1111, 0.9124], ["O", 0.496, 0.483, 0.6358], ["O", 0.652, 0.3118, 0.9639], ["O", 0.0146, 0.6445, 0.7869], ["O", 0.3102, 0.0372, 0.6925], ["O", 0.0031, 0.6286, 0.9029], ["O", 0.6528, 0.334, 0.6343], ["La", 0.8646, 0.067, 0.6671], ["O", 0.6743, 0.8521, 0.6362], ["O", 0.9822, 0.4914, 0.9631], ["O", 0.6773, 0.2571, 0.9009], ["O", 0.7618, 0.7026, 0.6967], ["La", 0.899, 0.0859, 0.9299], ["O", 0.1629, 0.3338, 0.9634], ["Y", 0.5704, 0.3117, 0.861], ["La", 0.6057, 0.6931, 0.9274], ["O", 0.0154, 0.5099, 0.6372], ["O", 0.915, 0.5562, 0.7055], ["La", 0.1756, 0.572, 0.8039], ["La", 0.7949, 0.8804, 0.7334], ["Y", 0.7999, 0.476, 0.8027], ["O", 0.8551, 0.8489, 0.904], ["O", 0.9999, 0.9923, 0.6369], ["La", 0.0731, 0.8781, 0.8033], ["O", 0.3398, 0.2883, 0.856], ["O", 0.18, 0.8421, 0.6372], ["O", 0.3507, 0.6722, 0.9637], ["O", 0.7608, 0.3874, 0.7572], ["La", 0.169, 0.5441, 0.9304], ["Y", 0.5909, 0.67, 0.6669], ["La", 0.0047, 0.8146, 0.6716], ["O", 0.8311, 0.6616, 0.9613], ["La", 0.0618, 0.8693, 0.931], ["O", 0.6248, 0.6409, 0.7534], ["Y", 0.7889, 0.4711, 0.9315], ["Y", 0.1967, 0.7739, 0.8692], ["O", 0.3623, 0.5105, 0.9103], ["O", 0.867, 0.1127, 0.8554], ["O", 0.6353, 0.8855, 0.6949], ["O", 0.7994, 0.4759, 0.8518], ["O", 0.8232, 0.2008, 0.6345], ["O", 0.0383, 0.3128, 0.9046]]}, "definitions": "The barrier for holes is the channel's valence edge less the insulator's, and that for electrons is the insulator's conduction edge less the channel's. By our own rule, the glass's valence edge passes over one filled level for every 20 anions, which in oxides usually puts it 0.2 to 0.7 eV under the highest, and with nitrogen can put it further. Its conduction edge passes over up to as many empty levels that are spread over fewer than ten atoms.", "notes_on_the_results": {"caveats": ["Half or more of this design's stacks partly crystallised, so its mean barriers aren't those of a wholly amorphous insulator."]}, "run_times": ["r²SCAN and HSE06 on the channel's crystal (8 atoms): 8 s on 16 vCPUs (Intel Xeon).", "melt, quench and vibrations of the glass with PET-MAD, 6 runs (95 atoms): 1,026 to 1,241 s each on 4 vCPUs (AMD EPYC, Intel Xeon).", "r²SCAN relaxation of the glass in the DFT code, 6 runs (95 atoms): 117 to 526 s each on 16 vCPUs (AMD EPYC).", "levels of the glass in the DFT code, once with HSE06 and twice with dielectric-dependent PBE0, 6 runs (95 atoms): 269 to 451 s each on 16 vCPUs (AMD EPYC).", "melt and quench of the insulator on the channel with PET-MAD, 10 runs (265 atoms): 1,168 to 1,535 s each on 16 vCPUs (AMD EPYC).", "r²SCAN relaxation of the stack in the DFT code, 10 runs (361 atoms): 256 to 738 s each on 16 vCPUs (AMD EPYC, Intel Xeon)."]}